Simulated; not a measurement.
{"formula": "Ba8RhAgAu2", "space_group": "P2/m", "property": "Bader charges", "method": {"name": "r²SCAN, with Bader's analysis of the density", "program": "our DFT code", "known_error": "In our tests on over 100 crystals, our DFT code's and VASP's mean charges of an element differed by 0.01 e in the median, and by about 0.3 e at most, in perchlorates, where our DFT code's match a calculation with all the electrons."}, "notes": ["Sites are numbered by element in the order of the structure's list, and are given only where an element's atoms differ by 0.05 e or more.", "A Bader charge is not an oxidation state: in a salt it's usually smaller, and in an alloy it also counts how the atoms share the space.", "Our own script averages the atoms' charges, and gives any maximum of the density on a bond between two like atoms of a non-metal or metalloid to those atoms.", "Electrons between the atoms, as in an electride, count as an atom's unless the density has a maximum there.", "The values leave out spin–orbit coupling."], "values": {"mean_charges_e": {"Ba": 0.9, "Rh": -2.07, "Ag": -1.59, "Au": -1.76}, "charges_of_unlike_sites_e": {"Ba1": 0.87, "Ba2": 0.96, "Ba3": 0.88}, "mean_basin_volumes_Å3": {"Ba": 44.4, "Rh": 48.5, "Ag": 56.4, "Au": 55.5}}, "structure": {"cell": {"a": 7.655, "b": 9.627, "c": 7.755, "beta": 90.29}, "sites": [["Ba", "2m", 0.2716, 0, 0.703], ["Ba", "2n", 0.2922, 0.5, 0.6817], ["Ba", "4o", 0.2078, 0.2307, 0.1838], ["Rh", "1a", 0, 0, 0], ["Ag", "1b", 0, 0.5, 0], ["Au", "2l", 0.5, 0.2442, 0.5]], "relaxed_in": "r²SCAN", "starting_structure": "a calculated one from the Alexandria database"}, "ground_state": {"method": "r²SCAN", "program": "our DFT code", "energy_above_hull_meV_per_atom": 12, "magnetic_order": "none"}, "run_times": {"this_property": ["Our DFT code, r²SCAN single point with Bader charges (12 atoms, 160 k-points): 27 s on 16 vCPUs (AMD EPYC)."]}}